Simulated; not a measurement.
{"formula": "V4InGeN2", "space_group": "P-6m2", "property": "relaxed structure and formation energy", "method": {"name": "r²SCAN", "program": "dft", "known_error": "On magnetic metals in our tests, it missed measured formation enthalpies by 0.08 eV per atom and volumes by 2% on average. Its competing phases and elements may have used any of our builds. Put on one zero, their energies agreed within 0.13 meV per atom in nine of ten, but about one magnetic run in fifty ended in another state."}, "notes": ["A learned potential took the relaxation's first steps, and DFT finished it. No distortion of lower symmetry was looked for, except any that an order of spins or orbitals brings, so the crystal may be unstable against one.", "The hull is built from a list of measured and predicted phases of these elements, in the same method. Most of those were relaxed by a learned potential and then loosely by DFT, which in a few left the potential's cell as it was.", "In our tests the cohesive energies of 22 transition metals missed by 0.4 eV per atom on average, and a compound carries its elements' errors in proportion.", "The states at the Fermi level are averaged over about 0.1 eV.", "A label such as V1 counts that element's sites, in the structure's order.", "The formation energy is relative to bcc V, tetragonal In, diamond Ge and N₂ molecules.", "Our list of phases has no other structure of this formula, so none was compared.", "r²SCAN can give a metal moments that are too large, or that the real one lacks, and can choose the wrong order."], "values": {"formation_energy_eV_per_atom": -0.767, "energy_above_hull_meV_per_atom": 82, "cohesive_energy_eV_per_atom": 5.08, "band_gap_eV": 0.0, "states_at_fermi_level_per_eV_per_atom": 0.47, "unenhanced_sommerfeld_coefficient_mJ_per_K2_per_mol_of_atoms": 1.11, "density_g_per_cm3": 6.84, "volume_Å3_per_atom": 12.72, "magnetic_order": "ferrimagnetic", "kind_of_order_is_decided_in_this_method": true, "net_moment_μB_per_formula_unit": 0.43, "dimensions_of_bonding": 3, "is_polar": false, "nearest_neighbours_Å": {"V–N": 2.02, "V–Ge": 2.66, "V–In": 2.93}, "neighbours": {"V1": "3 N at 2.04 Å, 3 Ge at 2.66 Å and 9 V (3 at 2.68 and 6 at 3.04 Å)", "V2": "3 N at 2.02 Å, 9 V (3 at 2.68 and 6 at 3.04 Å) and 3 In at 2.93 Å", "In": "6 V at 2.93 Å and 6 In at 3.04 Å [anticuboctahedron]", "Ge": "6 V at 2.66 Å and 6 Ge at 3.04 Å [anticuboctahedron]", "N": "6 V (3 at 2.02 and 3 at 2.04 Å) [NV₆ octahedron, angles 83 to 98°]"}, "lowest_mixture_of_other_formulas": [{"formula": "V10Ge6N", "space_group": "P-31m", "share_of_atoms": 0.354, "formation_energy_eV_per_atom": -0.543, "structure_is_by_analogy": true}, {"formula": "VN", "space_group": "P-6m2", "share_of_atoms": 0.333, "formation_energy_eV_per_atom": -1.355, "structure_is_from": "the Materials Project"}, {"formula": "V2N", "space_group": "P-31m", "share_of_atoms": 0.188, "formation_energy_eV_per_atom": -1.094, "structure_is_from": "the Materials Project"}, {"formula": "In", "share_of_atoms": 0.125}], "energy_above_that_mixture_meV_per_atom": 82}, "structure": {"cell": {"a": 3.036, "c": 12.754}, "sites": [["V", "2g", 0, 0, 0.3432], ["V", "2h", "1/3", "2/3", 0.1838], ["In", "1a", 0, 0, 0], ["Ge", "1d", "1/3", "2/3", 0.5], ["N", "2i", "2/3", "1/3", 0.2621]], "relaxed_in": "r²SCAN", "before_relaxation": {"source": "a calculated one from the Open Quantum Materials Database", "space_group": "P-6m2", "cell": {"a": 3.002, "c": 12.718}, "sites": [["V", "2g", 0, 0, 0.3449], ["V", "2h", "1/3", "2/3", 0.1835], ["In", "1a", 0, 0, 0], ["Ge", "1d", "1/3", "2/3", 0.5], ["N", "2i", "2/3", "1/3", 0.2621]]}}, "notes_on_the_results": {"notes": ["Through its 3 N, each V shares edges with 3 V, and corners with 9 V (V–N–V 96 to 179°). That count leaves out In and Ge."]}, "run_times": {"relaxation_and_ground_state": ["The learned potential PET-OMat, first guess at the structure, which DFT may not use (8 atoms): 9 s on 4 vCPUs (AMD EPYC).", "r²SCAN single point (8 atoms, 128 k-points, spin-polarised): 89 s on 4 vCPUs (AMD EPYC).", "r²SCAN relaxation, 3 runs (spin-polarised): from 13 s (8 atoms, 432 k-points, 5 steps) to 19 s (16 atoms, 288 k-points, 6 steps) on 16 vCPUs (AMD EPYC), summing to 51 s.", "r²SCAN single point, 11 runs: from 7 s (8 atoms, 432 k-points, light settings) to 33 s (8 atoms, 1,024 k-points, spin-polarised) on 4 vCPUs (AMD EPYC), summing to 3.3 min.", "r²SCAN single point, 7 runs (16 atoms, spin-polarised): from 13 s to 35 s (both of those: 216 k-points, light settings) on 16 vCPUs (AMD EPYC), summing to 2.3 min.", "r²SCAN single point with band energies (8 atoms, 1,024 k-points, bands at 216 k-points, spin-polarised): 15 s on 16 vCPUs (AMD EPYC).", "Together these used 74 vCPU-minutes."]}}